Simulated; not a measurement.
{"formula": "HgV4Te8", "space_group": "F-43m", "property": "plasma frequency and Fermi velocity", "method": {"name": "r²SCAN+rVV10", "program": "The DFT code and BoltzTraP2 26.3.1", "known_error": "In our tests on 28 metals, its plasma frequencies missed the measured ones by 13% in the median and were mostly too high, most of all in the magnets Fe and FeSn, at 1.7 and 2.6 times the measured."}, "notes": ["BoltzTraP2 interpolated the bands from 72 irreducible k-points. The sums over the Fermi surface are at 300 K, without spin–orbit coupling. The plasma frequency is Drude's, unscreened. All electrons are taken to have one mean free path λ, which isn't calculated. Correlations that make electrons heavier are left out.", "These are the figures of the magnetic order that is given, and can change much with that order.", "The remaining notes are on the crystal's structure and ground state.", "r²SCAN+rVV10 can give a metal moments that are too large, or that the real one lacks, and can choose the wrong order."], "structure": {"cell": {"a": 11.159}, "sites": [["Hg", "4a", 0, 0, 0], ["V", "16e", 0.3916, 0.3916, 0.3916], ["Te", "16e", 0.1413, 0.1413, 0.1413], ["Te", "16e", 0.6295, 0.6295, 0.6295]], "relaxed_in": "r²SCAN+rVV10", "starting_structure": "a calculated one from the Alexandria database"}, "values": {"plasma_frequency_eV": 0.75, "rms_fermi_velocity_1e5_m_per_s": 1.38, "resistivity_times_mean_free_path_1e-16_ohm_m2": 206, "spin_polarisation_of_current_percent": -91}, "ground_state": {"method": "r²SCAN+rVV10", "program": "dft", "energy_above_hull_meV_per_atom": 51, "magnetic_order": "ferromagnetic"}, "notes_on_the_results": {"notes": ["The mean plasma frequency is 0.16 eV for the majority spin and 0.73 eV for the minority spin, which add in squares. In these sums the two spins have 0.24 and 0.06 states per eV and atom, with root-mean-square velocities of 0.33 and 3.02 × 10⁵ m/s. With one relaxation time, the current's spin polarisation is 91%, in favour of the minority spin.", "The remaining notes are on the crystal's structure and ground state.", "Spin–orbit coupling takes the ground state's density of states at the Fermi level from 0.30 to 0.00 per eV per atom."]}, "run_times": {"this_property": ["r²SCAN+rVV10 single point with band energies, 5 runs (13 atoms, 8×8×8 k-mesh, spin-polarised): from 42 s (bands at 16 k-points) to 2.5 min (bands at 320 k-points) on 16 vCPUs (Intel Xeon), summing to 7.2 min.", "BoltzTraP2, band interpolation and Boltzmann transport, 3 runs (13 atoms, 11 bands): from 3 s (16 irreducible k-points) to 4 s (72 irreducible k-points) on 4 vCPUs (Intel Xeon), summing to 10 s.", "Together these used 1.9 vCPU-hours."]}}